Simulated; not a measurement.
{"formula": "Ca3La4O9", "space_group": "R3", "property": "refractive index and optical absorption", "method": {"name": "r²SCAN by independent particles, moved to HSE06's gap, without excitons, local fields, phonons or spin–orbit coupling", "program": "dft", "known_error": "In our tests on 54 crystals with direct gaps over 1.2 eV, it missed the refractive index measured below the gap by 3% on average, while Abbe numbers were about a quarter too high, and absorption near the edge was often only half the measured."}, "notes": ["r²SCAN misplaces the f levels of La, so the transitions from or to them are unreliable.", "The remaining notes are on the crystal's structure and ground state.", "The gap in r²SCAN is typically 20 to 30% too narrow, by our tests."], "caution": "The crystal's structure or ground state is in some doubt; see the notes after the results.", "structure": {"cell": {"a": 6.029, "c": 26.612}, "sites": [["Ca", "3a", 0, 0, 0], ["Ca", "3a", 0, 0, 0.1808], ["Ca", "3a", 0, 0, 0.5635], ["La", "3a", 0, 0, 0.3064], ["La", "3a", 0, 0, 0.4365], ["La", "3a", 0, 0, 0.7376], ["La", "3a", 0, 0, 0.8722], ["O", "9b", 0.0229, 0.6668, 0.036], ["O", "9b", 0.0269, 0.3381, 0.9225], ["O", "9b", 0.0233, 0.6948, 0.4857]], "relaxed_in": "r²SCAN", "starting_structure": "a guess, made by putting other elements into a known structure and scaling its cell"}, "values": {"refractive_index_at_long_wavelengths": 1.9, "electronic_permittivity": 3.61, "refractive_index_at_589_nm": 1.94, "refractive_index_at_589_nm_by_polarisation": {"across c": 1.95, "along c": 1.92}, "birefringence_at_long_wavelengths": 0.028, "birefringence_at_589_nm": 0.03, "abbe_number": 37, "onset_of_direct_absorption_at_1_per_μm_eV": 5.41, "onset_above_band_gap_eV": 0.49, "onset_of_direct_absorption_at_10_per_μm_eV": 6.03, "direct_absorption_at_589_nm_per_μm": 0, "efficiency_of_an_ideal_solar_cell_0.5_μm_thick_by_direct_absorption_percent": 0.0}, "ground_state": {"method": "r²SCAN", "program": "dft", "energy_above_hull_meV_per_atom": 186, "magnetic_order": "none"}, "notes_on_the_results": {"notes": ["Every transition is moved up by 1.08 eV, which makes the least direct gap 4.92 eV, as in HSE06. That is also its band gap.", "The transition across r²SCAN's least direct gap, at Γ, is weak: its Kane energy 2|p|²/m is 0.23 eV, as a mean over polarisations (0.00 across c and 0.68 along c). The first transition at that point whose mean Kane energy is 1 eV or more lies 0.75 eV higher.", "Direct absorption that is under 1 per μm, but can still matter in a thick piece, begins at the least direct gap of 4.92 eV.", "Some polarisation reaches 1 per μm at 5.20 eV, and at 5.45 eV all of them do, a spread of 0.25 eV. By axis, it is first reached at 5.45 eV across c and 5.20 eV along c.", "Up to 12 eV, the mean ε₂, smoothed, has a peak of 5.6 at 8.1 eV.", "The onsets share the error of HSE06's gap. In our tests on crystals other than halides to which it gave 4 to 6 eV, HSE06 missed 14 measured band gaps by 0.4 eV on average, nearly always too narrow, and 28 edges of absorption by as much, either way.", "The remaining notes are on the crystal's structure and ground state.", "The crystal's relaxation moved far from the starting structure."]}, "run_times": {"this_property": ["HSE06 single point with band energies (16 atoms, 25 k-points, bands at 2 k-points): 23 s on 16 vCPUs (AMD EPYC).", "r²SCAN single point with independent-particle optics, 2 runs (16 atoms, 81 k-points): 29 s (1 k-point for the optics, 94 empty bands) and 12 min (119 empty bands) on 4 vCPUs (AMD EPYC).", "Together these used 56 vCPU-minutes."]}}